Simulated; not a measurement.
{"formula": "Li2PmYS4", "space_group": "P2/m", "property": "refractive index and optical absorption", "method": {"name": "r²SCAN by independent particles, moved to HSE06's gap, without excitons, local fields, phonons or spin–orbit coupling", "program": "our DFT code", "known_error": "We have no test with 4f electrons held in the core, and in our tests on 54 other crystals with direct gaps over 1.2 eV, it missed the refractive index measured below the gap by 3% on average."}, "notes": ["The 4f electrons of Pm are held in the core, so every transition from or to them is missing, and the real crystal can absorb light below these onsets.", "The onsets share the error of HSE06's gap. In our tests on six semiconductors with 4f electrons in the core, HSE06's gap was narrower than the measured one, mostly an edge of absorption, by 0.35 eV on average and by up to 0.6.", "The remaining notes are on the crystal's structure and ground state.", "Pm is calculated as trivalent, with its 4f electrons held in the core, so their moment and levels are left out. Its PAW file is pslibrary's, regenerated with an added f projector that was set by agreement with VASP.", "The gap in r²SCAN is usually too narrow, but the 4f levels that are left out, above all Pr's and Tb's, can really lie inside a wide gap, and make the real one narrower still."], "values": {"refractive_index_at_long_wavelengths": 2.33, "electronic_permittivity": 5.45, "refractive_index_at_589_nm": 2.46, "refractive_index_at_589_nm_by_polarisation": {"perpendicular to the bc plane": 2.38, "along b": 2.5, "along c": 2.5}, "birefringence_at_long_wavelengths": 0.095, "birefringence_at_589_nm": 0.115, "abbe_number": 14, "onset_of_direct_absorption_at_1_per_μm_eV": 3.64, "onset_above_band_gap_eV": 0.9, "onset_of_direct_absorption_at_10_per_μm_eV": 3.73, "direct_absorption_at_589_nm_per_μm": 0, "efficiency_of_an_ideal_solar_cell_0.5_μm_thick_by_direct_absorption_percent": 1.2}, "structure": {"cell": {"a": 6.605, "b": 3.967, "c": 6.875, "beta": 110.31}, "sites": [["Li", "1a", 0, 0, 0], ["Li", "1f", 0, 0.5, 0.5], ["Pm", "1e", 0.5, 0.5, 0], ["Y", "1g", 0.5, 0, 0.5], ["S", "2m", 0.2463, 0, 0.7423], ["S", "2n", 0.2492, 0.5, 0.2558]], "relaxed_in": "r²SCAN", "starting_structure": "a calculated one from the Alexandria database"}, "ground_state": {"method": "r²SCAN", "program": "our DFT code", "energy_above_hull_meV_per_atom": 6, "magnetic_order_without_4f_moments": "none"}, "notes_on_the_results": {"notes": ["Every transition is moved up by 0.52 eV, which makes the least direct gap 2.76 eV, as in HSE06. That is also its band gap, to within 0.02 eV.", "The transition across r²SCAN's least direct gap, at Γ, is weak: its Kane energy 2|p|²/m is 0.02 eV, as a mean over polarisations. The first transition at that point whose mean Kane energy is 1 eV or more lies 0.94 eV higher.", "Direct absorption that is under 1 per μm, but can still matter in a thick piece, begins at the least direct gap of 2.76 eV.", "The polarisations' onsets lie close together: their spread, from where one reaches 1 per μm to where all do, is 0.05 eV.", "Up to 10 eV, the mean ε₂, smoothed by 0.1 eV, has peaks of 8.5 at 4.5 eV and 10 at 6.8 eV.", "Sunlight (AM1.5G) offers 3.6 mA/cm² above the band gap of 2.74 eV, of which a film 500 nm thick on a mirror, with no reflection at its front, absorbs 0.5. With only the radiative loss of a perfect absorber with that gap, a film's efficiency would be 1.2%."]}, "run_times": {"this_property": ["Our DFT code, HSE06 single point with band energies (8 atoms, 54 k-points, bands at 3 k-points): 63 s on 16 vCPUs (Intel Xeon).", "Our DFT code, r²SCAN single point with independent-particle optics (8 atoms, 96 k-points, 24-point k-mesh for the optics, 69 bands, k·p interpolation between the k-points): 83 s on 4 vCPUs (Intel Xeon).", "Our DFT code, r²SCAN single point with independent-particle optics (8 atoms, 96 k-points, 1 k-point for the optics, 24 empty bands): 19 s on 4 vCPUs (Intel Xeon).", "Together these used 24 vCPU-minutes."]}}